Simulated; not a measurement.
{"formula": "SrCaAl2Si2N6", "space_group": "P1", "property": "spin–orbit splittings at the band edges", "method": {"name": "r²SCAN with spin–orbit coupling", "program": "dft", "known_error": "In our tests on 11 semiconductors with no atom heavier than tellurium, r²SCAN's split-off energies were typically 5% under the measured ones (in Carrier and Wei, arXiv:cond-mat/0403409), while its gaps are usually too narrow, and its spin splittings have had only one test against measurement (Sakano et al., arXiv:1205.3005)."}, "notes": ["The bands, and so the gap, were made self-consistent with spin–orbit coupling, with no atom moved.", "The remaining notes are on the crystal's structure and ground state.", "The gap in r²SCAN is typically 20 to 30% too narrow, by our tests."], "values": {"r²SCAN_gap_without_the_coupling_eV": 3.77, "r²SCAN_gap_with_the_coupling_eV": 3.77, "valence_top_at": "Γ", "conduction_bottom_at": "Γ", "valence_spin_splitting_meV": 1, "valence_spin_splitting_coefficient_α_eV_Å": "under 0.05", "conduction_spin_splitting_meV": 0, "conduction_spin_splitting_coefficient_α_eV_Å": "under 0.05"}, "structure": {"cell": {"a": 5.109, "b": 5.681, "c": 5.717, "alpha": 119.87, "beta": 90.1, "gamma": 90.16}, "sites": [["Sr", "1a", 0, 0, 0], ["Ca", "1a", 0.4976, 0.6258, 0.6131], ["Al", "1a", 0.0228, 0.3047, 0.6474], ["Al", "1a", 0.525, 0.3474, 0.9887], ["Si", "1a", 0.0177, 0.6563, 0.2974], ["Si", "1a", 0.5205, 0.994, 0.3427], ["N", "1a", 0.3559, 0.683, 0.2365], ["N", "1a", 0.3806, 0.23, 0.6487], ["N", "1a", 0.4995, 0.084, 0.0949], ["N", "1a", 0.8534, 0.9676, 0.419], ["N", "1a", 0.8781, 0.4379, 0.9872], ["N", "1a", 0.991, 0.5526, 0.5306]], "relaxed_in": "r²SCAN", "starting_structure": "a calculated one from the Materials Project"}, "ground_state": {"method": "r²SCAN", "program": "dft", "energy_above_hull_meV_per_atom": 12, "magnetic_order": "none"}, "notes_on_the_results": {"notes": ["Without the coupling, neither edge is a threefold level that lies clear of the other bands, so no split-off energy is given.", "Spins at the valence edge: the band's two branches lie within 1 meV of each other. Near Γ they have no splitting that is linear in k, or one with a coefficient under 0.05 eV Å.", "Spins at the conduction edge: the band's two branches lie within 1 meV of each other. Near Γ they have no splitting that is linear in k, or one with a coefficient under 0.05 eV Å."]}, "run_times": {"this_property": ["r²SCAN+SOC single point with band energies (12 atoms, 64 k-points, with a search for the band edges over many further k-points): 27 s on 16 vCPUs (AMD EPYC)."]}}